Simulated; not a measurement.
{"formula": "Y2WCrC3", "space_group": "Cm", "property": "magnetic moments under pressure", "method": {"name": "r²SCAN, from cells of slightly less and more volume with the shape and atoms relaxed, at 0 K", "program": "dft", "known_error": "In our tests of r²SCAN on three strongly magnetic metals, the net moment's fall with pressure was within 12% of the measured one in two of them, but three times too small in YFe₂, and in 29 crystals whose d ln m/d ln V was 1 or more, another meta-GGA found no magnetic order in half, and typically differed by a factor of two in the rest."}, "notes": ["The values leave out spin–orbit coupling.", "The remaining notes are on the crystal's structure and ground state.", "r²SCAN puts the magnetic metals Cr, Fe and Co too low in energy beside many of their compounds, so one that has been made can seem unstable, most of all where that element is among its competing phases.", "r²SCAN can give a metal moments that are too large, or that the real one lacks, and can choose the wrong order."], "structure": {"cell": {"a": 10.912, "b": 3.397, "c": 5.625, "beta": 106.48}, "sites": [["Y", "2a", 0, 0, 0], ["Y", "2a", 0.2162, 0, 0.64], ["W", "2a", 0.4524, 0, 0.4389], ["Cr", "2a", 0.7608, 0, 0.2056], ["C", "2a", 0.3191, 0, 0.0892], ["C", "2a", 0.6092, 0, 0.3172], ["C", "2a", 0.8792, 0, 0.5588]], "relaxed_in": "r²SCAN", "starting_structure": "a calculated one from the Open Quantum Materials Database"}, "values": {"log_moment_slope_with_log_volume": 8.99, "hydrostatic_bulk_modulus_GPa": 149}, "ground_state": {"method": "r²SCAN", "program": "dft", "energy_above_hull_meV_per_atom": 40, "magnetic_order": "ferromagnetic"}, "notes_on_the_results": {"notes": ["With 2% less and more volume (steps of 0.02 in ln V), and the shape and atoms relaxed, in the same magnetic order, the pressure changes by +3.00 and −2.95 GPa, which is a bulk modulus of 149 GPa. Each 1% of volume changes a by 0.24%, b by 0.47% and c by 0.28%, and the angles too.", "The integral of the spin density's size, which is 0.22 μB per atom, changes by −21.31% when squeezed and by +14.66% when stretched, so d ln m/d ln V is 8.99. The net moment changes by −0.217 and +0.142 μB per formula unit."]}, "run_times": {"this_property": ["r²SCAN relaxation in a fixed cell, 11 runs (7 atoms, 972 k-points, spin-polarised): from 30 s (2 steps) to 4.2 min (6 steps) on 16 vCPUs, summing to 12 min."]}}